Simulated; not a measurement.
{"formula": "CaNb2O4", "space_group": "Pbcm", "property": "point defect", "of": {"defect": "N on O's site", "site": ["O", "8e", 0.0074, 0.1379, 0.5043]}, "method": {"name": "HSE06 supercell at one k-point, with the atoms relaxed from where r²SCAN left them after a search in PBEsol, and corrected for its size, with r²SCAN's changes of energy in a larger supercell of 224 atoms", "program": "VASP 6.6.1, with our DFT code for the band gap and the permittivities, and pydefect 0.10.1 for the correction", "known_error": "Only two deep acceptors' levels were checked, which were 0.06 and 0.13 eV deeper than measured; those tests had no larger supercell and no relaxation in the hybrid."}, "notes": ["Only the nearest neighbours are listed, so longer bonds may be left out. An element's sites are numbered in the order in which the structure lists them.", "A shallow level's depth isn't the hybrid's own, since the model takes its mass and permittivity from the study in r²SCAN.", "The remaining notes are on the crystal's structure and ground state.", "The gap in r²SCAN is typically 20 to 30% too narrow, by our tests."], "values": {"host_band_gap_eV": 2.07, "stable_charges": [0, -1], "transition_levels": [{"charges": "0/-1", "above_valence_band_eV": 0.07, "below_conduction_band_eV": 2.0, "kind": "shallow acceptor"}]}, "structure": {"cell": {"a": 5.058, "b": 11.898, "c": 5.844}, "sites": [["Ca", "4d", 0.1915, 0.0037, 0.25], ["Nb", "4c", 0.3439, 0.25, 0], ["Nb", "4d", 0.1597, 0.7464, 0.25], ["O", "4d", 0.4861, 0.8565, 0.25], ["O", "4d", 0.4941, 0.6402, 0.25], ["O", "8e", 0.0074, 0.1379, 0.5043]], "relaxed_in": "r²SCAN", "starting_structure": "a measured one from the Crystallography Open Database"}, "ground_state": {"method": "r²SCAN", "program": "our DFT code", "energy_above_hull_meV_per_atom": 0, "magnetic_order": "none"}, "notes_on_the_results": {"notes": ["Charges from +1 to −1 were calculated, in a supercell of 112 atoms whose images lie 11.7 Å apart. There, at one mean-value k-point, away from Γ, VASP relaxed 34 defect structures with PBEsol, and then, with r²SCAN, the best at each charge that the defect held. A relaxation stops, often at its first step in the second functional, once it is predicted to gain under 4 meV more in the first or 8 meV in the second, and that gain is counted. One that runs out of steps may have up to 50 meV left. The size correction (after Kumagai and Oba) uses a static permittivity of 7.8 to 14.0 by axis. Each of three sites of O had its own search through the charges. The numbers here are for the site O3, on which the defect costs least in r²SCAN, to within 0.05 eV, at a charge of −1.", "VASP then relaxed the perfect cell and two of the defect's structures in HSE06, on the same lattice. The perfect cell's atoms moved by up to 0.02 Å, which gained 0.18 eV, and the defect's structures were given the same moves beforehand. The valence-band top is the perfect cell's highest level, moved by r²SCAN's step from its k-point to the true top. The gap of 2.07 eV is HSE06's by our DFT code on r²SCAN's structure, less the 0.01 eV by which relaxing narrowed it at the cell's k-point.", "With r²SCAN, VASP also relaxed the states that are stable or nearly so in a larger supercell, of 224 atoms whose images lie 15.5 Å apart, and corrected them likewise. That changed their energies by −0.01 eV at −1. HSE06 wasn't run in that cell, and its energies at those charges are given the same changes.", "As the Fermi level rises through the gap, the defect's charge goes from 0 to −1. (0/−1) is shallow: no deeper state of its hole was found, and a hydrogen-like model with a calculated band mass of 0.66 free-electron masses binds it by roughly 0.07 eV. No positive state was found to be stable in the gap.", "Counting from the valence-band top, the study from r²SCAN's energies, in HSE06's gap of 2.08 eV on r²SCAN's structure, has (0/−1) shallow, about 0.07 eV from the valence-band top by a hydrogen-like model.", "At a charge of −1, it has 3 Nb at 2.11 Å and 2 Ca at 2.35 to 2.40 Å, where O had 3 Nb at 2.15 Å and 2 Ca at 2.38 to 2.45 Å.", "The defect's own relaxation in HSE06 gained 0.01 eV at 0 and 0.00 eV at −1.", "The levels on the other sites are only for information, and are from r²SCAN's energies in the first supercell, counted from HSE06's valence-band top. On O2 it costs 0.19 eV more in mid-gap, and has (0/−1) not settled. On O1 it costs 0.26 eV more in mid-gap, and has (0/−1) not settled. So a lower state on another site may have been missed."]}, "run_times": {"this_property": ["Our DFT code, r²SCAN single point (28 atoms, 24 k-points): 13 s on 4 vCPUs (AMD EPYC).", "Our DFT code, HSE06 single point with band energies (28 atoms, 24 k-points, bands at 6 k-points): 2.9 min on 16 vCPUs (AMD EPYC).", "Our DFT code, r²SCAN single point with band energies (28 atoms, 64 k-points, bands at 4 k-points): 30 s on 4 vCPUs (AMD EPYC).", "Our DFT code, r²SCAN DFPT Γ-point phonons, permittivity and Born charges with their ground state (28 atoms, 48 k-points, further k-points of its own for the field's response): 2.2 min on 16 vCPUs (AMD EPYC).", "pydefect, finite-size charge corrections, 60 runs: 2 to 4 s each on 4 vCPUs, summing to 2.5 min.", "Its runs, timed or not, include those on the perfect crystal, and the semilocal search for the defect's structures."]}}